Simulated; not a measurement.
{"formula": "Ti2Ge3Si", "space_group": "C222_1", "property": "dilute substitutional solute", "of": {"solute": "As"}, "method": {"name": "r²SCAN supercell, relaxed in a fixed cell and corrected for its strain", "program": "dft", "known_error": "In pure non-magnetic metals, plain r²SCAN missed 22 measured heats of solution by 0.13 eV on average and up to 0.5, 32 changes of volume by 0.6 Å³ and up to 3.8, with transition metals' the worst, and 18 bindings with a vacancy by 0.07 eV and up to 0.2, and all three heats at saturation were 0.3 to 0.7 eV too high; no compound was checked."}, "notes": ["One atom of As took the place of one of Si or Ge or Ti in a supercell of 48 atoms that repeats every 9.9 Å, and the atoms were relaxed in the fixed cell. Each of five unlike sites was calculated.", "No site between the atoms was calculated. Each relaxation kept its starting symmetry, so a lower form with less would have been missed. Zero-point motion and the entropy of vibrations are left out.", "An element's sites are numbered in the order in which the structure lists them."], "structure": {"cell": {"a": 4.967, "b": 8.526, "c": 8.701}, "sites": [["Ti", "4a", 0.2468, 0, 0], ["Ti", "4b", 0, 0.2484, 0.25], ["Ge", "4b", 0, 0.5824, 0.25], ["Ge", "8c", 0.2443, 0.1661, 0.5032], ["Si", "4b", 0, 0.9156, 0.25]], "relaxed_in": "r²SCAN", "starting_structure": "an ordered model of a disordered alloy, made by putting other elements into a structure from the Materials Project or the Crystallography Open Database and relaxing it with the learned potential PET-OMat"}, "values": {"replaces": "Si", "heat_of_solution_from_its_element_eV": -0.48, "chemical_potential_of_the_replaced_atom_for_that_heat_from_its_element_eV": -0.27, "heat_of_solution_at_saturation_eV": 0.32, "change_of_volume_Å3_per_solute_atom": 2.6}, "ground_state": {"method": "r²SCAN", "program": "dft", "energy_above_hull_meV_per_atom": 77, "magnetic_order": "none"}, "notes_on_the_results": {"notes": ["Its heat of solution on Si is −0.48 eV, counted from black As (space group Cmce, not its usual form), so dissolving it gives off heat. That is for the growth of the host that favours the solute most, with a chemical potential, counted from the element at 0 K, of −0.27 eV for Si, in equilibrium with elemental Ge and solid Ti₅Ge₄ from the Materials Project. It would be −0.32 eV on Ge2, −0.30 eV on Ge1, 3.09 eV on Ti2 and 3.22 eV on Ti1, in the growth that favours each. At saturation the heat on Si is 0.32 eV, with chemical potentials, counted from the elements at 0 K, of −0.80 eV for As and −0.27 eV for Si, in equilibrium with elemental Ge, solid Ti₅Ge₄ from the Materials Project and solid Ti₅Si₂As₂ from Alexandria. That heat depends on how stable solid Ti₅Si₂As₂ really is, for which only a predicted structure was used. The higher that is, the less dissolves. The host lies 77 meV per atom above its competing phases, which set the chemical potentials. Its own atoms' are on average that much higher, and one element's may be several times that, which would shift the heats.", "Relaxing moves the nearest atoms: 5 Ge by 0.07 Å outwards on average; 5 Ti by 0.01 Å inwards on average. By the cell's stress and the host's bulk modulus, each atom of As would swell the crystal by 2.6 Å³, or 17% of a mean atom's volume. No moment was put on the solute."]}, "run_times": {"this_property": ["Choice of a supercell: 3 s on 16 vCPUs (AMD EPYC).", "r²SCAN single point, 13 runs: from 14 s (12 atoms, 864 k-points) to 5.6 min (48 atoms, 6×6×6 k-mesh) on 16 vCPUs (AMD EPYC), summing to 24 min.", "r²SCAN relaxation in a fixed cell, 10 runs (48 atoms, 3×3×3 k-mesh): from 37 s (4 steps) to 68 s (9 steps) on 16 vCPUs (AMD EPYC), summing to 8.5 min.", "Together these used 8.6 vCPU-hours.", "Its runs, timed or not, include those on the perfect crystal, but not any shared ones behind its elements' energies and its competing phases."]}}